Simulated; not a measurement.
{"formula": "CaMg5", "space_group": "P6/mmm", "property": "electric field gradients and quadrupole couplings", "method": {"name": "r²SCAN", "program": "dft", "known_error": "In our tests on 74 crystals, 83 quadrupole couplings of various elements lay typically 10% from the measured ones, and within 25% four times in five, though small ones can be far off."}, "notes": ["The gradients are for atoms at rest. Vzz is the tensor's principal value of largest size. A coupling is the size of eQVzz/h, for the isotope's tabulated quadrupole moment Q (Stone, IAEA, INDC(NDS)-0833, 2021). A site's number counts its element's sites in the structure's order."], "caution": "Some of these results are doubtful; see the notes after them.", "values": {"sites": {"Ca": {"Vzz_1e21_V_per_m2": 0.99, "asymmetry": 0.0, "isotope": "43Ca", "quadrupole_coupling_size_MHz": 0.977, "highest_NQR_line_MHz": 0.209}, "Mg1": {"Vzz_1e21_V_per_m2": -0.75, "asymmetry": 0.0, "Vzz_axis": "along c", "isotope": "25Mg", "quadrupole_coupling_size_MHz": 3.6, "highest_NQR_line_MHz": 1.08}, "Mg2": {"Vzz_1e21_V_per_m2": 0.81, "asymmetry": 0.5, "Vzz_axis": "at right angles to c", "isotope": "25Mg", "quadrupole_coupling_size_MHz": 3.88, "highest_NQR_line_MHz": 1.11}}}, "structure": {"cell": {"a": 6.069, "c": 4.996}, "sites": [["Ca", "1a", 0, 0, 0], ["Mg", "2c", "1/3", "2/3", 0], ["Mg", "3g", 0.5, 0, 0.5]], "relaxed_in": "r²SCAN", "starting_structure": "a guess, made by putting other elements into another crystal's structure, and relaxing or resizing it with learned potentials"}, "ground_state": {"method": "r²SCAN", "program": "dft", "energy_above_hull_meV_per_atom": 45, "magnetic_order": "none"}, "notes_on_the_results": {"notes": ["At Ca, a coarser mesh of k-points may change the gradient by up to a quarter, or by 0.04 × 10²¹ V/m² where it is small."]}, "run_times": {"this_property": ["r²SCAN single point with electric field gradients (6 atoms, 3,332 k-points): 7 s on 16 vCPUs (AMD EPYC).", "r²SCAN single point with electric field gradients (6 atoms, 1,573 k-points): 8 s on 4 vCPUs (AMD EPYC).", "Together these used 2.4 vCPU-minutes."]}}